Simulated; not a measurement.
{"film": "PtSi", "face": "PtSi(011)", "precursor": "Pt(acac)2", "co_reactants": ["SiH2Cl2"], "abbreviations": {"Hacac": "acetylacetone (enol), C5H8O2", "acac": "acetylacetonate, C5H7O2"}, "about": "A calculated cycle of thermal atomic layer deposition (ALD), in growth on one face of the film itself, so it says nothing of nucleation on another material. Its values are calculated, and use a measurement only where they say so. The precursor and the process may never have been tried, and volatility wasn't calculated. * marks an adsorbed species, (g) a gas and (s) a solid. Formulas show which atoms are joined, and no multiple bonds.", "caveat": "In rev-vdW-DF2's tests of this slab with Cl, CO and an adatom, a finer k-mesh than the energies' moved an energy of adsorption by up to 0.02 eV (1.4%), and more held layers by 0.11 eV (9.7%), where the percentages are of those energies' mean size.", "series": ["Thermal ALD on PtSi(011) with SiH2Cl2, in which the metal's precursor changes", "Thermal ALD on PtSi(011) from Pt(acac)2, in which the co-reactant changes", "Thermal ALD from Pt(acac)2 and SiH2Cl2, in which the film or its face changes"], "conditions": "Pt(acac)2 at 10 Pa for 2 s, then SiH2Cl2 at 100 Pa for 10 s, each followed by 5 s in vacuum.", "method": {"slab": "The slab was cut from the crystal at rev-vdW-DF2's lattice (a = 5.657, b = 3.626, c = 5.967 Å), and is 8.2 Å thick, with its lowest 50% of atoms held and Si outermost. In rev-vdW-DF2 it had the lowest surface energy of 37 endings of 9 low-index faces that aren't polar, each in its smallest cell, at chemical potentials midway between those of the film's equilibria with its two neighbouring solids.", "dft": "Plane-wave PAW DFT in our DFT code. Each adsorbed fragment and each step was calculated alone on a slab about 11 to 14 Å wide. Learned potentials proposed poses and paths, and rev-vdW-DF2 gave the structures and the adsorbates' harmonic vibrations. r²SCAN+rVV10, optB88-vdW and RPBE are single points on those. optB88-vdW is close kin to rev-vdW-DF2, so their agreement shows little. RPBE has no dispersion, and can leave a molecule unbound on those structures, which acts as a false barrier to its landing, so its kinetics means little for bulky precursors.", "network": "The steps were listed by rule: the loss of each ligand, the scissions of small fragments, chosen transfers of H and of ligands, and the ways to volatile products. A step outside that list may be faster. A metal complex or silane that any of our cycles doses is taken only in the pose in which it lands, even where a step makes it on the face. Some have a form that is lower by 0.2 to about 2 eV, so such a step can be far too slow. A larger ligand breaks down only by the one or two routes that a rough search with the learned potential PET-MAD found easiest, and takes H in one order. That choice matters: for one Ru precursor, adding other cycles' carbon fragments cut the growth 7 to 600 times, and the precursor's own deposition thousands of times.", "rates": "Harmonic transition-state theory, on the adsorbates' own modes less a saddle's lowest, with those under 50 cm⁻¹ raised to that, and ideal gases with their full entropy. There's no tunnelling, and equivalent paths count once. Diffusion and a molecule's landing in its adsorbed state are assumed to have no barrier. An atom joins or leaves a solid, with no barrier, as a bare adatom. On a flat face a lone one usually lies well above the solid, so the last ligand may leave more easily at a real step or island. A metal atom can also do so with one of the face's O, as at a kink, and in a further run with one halogen. Either can give etching, which may or may not be real. Where DFT's layers of a compound film's own elements, or of Al or Zn, gather into islands, atoms also pass straight between those and the solids, which can speed etching as well as growth, though a step's values are a lone adatom's. Other atoms first have to leave theirs.", "simulation": "Our own mean-field rate equations, with 15 sites a nm² and nothing fitted to measurements, ran from the clean face for up to 100 cycles. Residues can go on building up for thousands, so even a growth that isn't marked as still changing may later fall, or stop. By-products never return, one with a metal, Si or B but no C or H leaves no faster than its vapour pressure in that functional allows (where it isn't also a reactant, and the calculated solids and 100 Pa of O2 can make it up; RPBE's is often many powers of ten above the others', and can give false etching), and the face keeps its structure. In a cycle, residues stay on top and block the face, and a solid that their chemical potentials favour is only noted. The precursor was also run by itself, on the steps that all its cycles on this face share, and once more with its metal's carbides, nitrides, oxides and phosphides free to grow and one atomic layer of the film within reach. Any carbon of its own can also become graphite, with no barrier, in a third such run, and in no other. In those three its own O, and its N except on a nitride, are crowded as its other fragments are. No other solid has a surface of its own, so the model can miss the growth of an oxide that ends a real window. The cycles ended sooner only where they repeated exactly, or were very slow to integrate. Any others are marked as still changing if their deposit varied by over 5% plus 0.005 atoms a nm² in the last 30, unless they swing. A swing's mean can depend on the time steps. The metal and each calculated compound of the film's two elements can grow, with no barrier to nucleation or to mixing, though a bare metal atom reaches a compound only through its pure solid, and one atomic layer of the earlier film can react in each cycle, or in the whole of a reactant's run by itself. Many windows rest on that depth. Pt2Si3 is left out, as it's unstable to PtSi and Si at 300 °C in all four functionals. Si or B that nothing takes up stays adsorbed, so its dose limits itself by assumption. Bare foreign adatoms that are under 1e-20 a site name no solid, unless the face also holds islands of them, or bare carbon chains. A gas whose solids weren't calculated is assumed to have another halide's vapour pressure: PtCl2 takes PtI2's. In rev-vdW-DF2 at 300 °C, 37 pairs of one metal's like chlorides, bromides and iodides, of which at least one was under 100 Pa, differed by a mean 0.8 powers of ten (6% of the free energy of vaporisation), and Mo's and Rh's fluorides by up to 4.", "crowding": "A fragment's binding weakens as in DFT's layers of it, or of one with the same two or more atoms other than H, and steeply beyond the densest, which a small cell can make too sharp for a large ligand. Any other, and NH3, is raised by the layer's spreading pressure times its van der Waals footprint, and if it's volatile by at most its binding. Any attraction in DFT's layers is left out, unless single atoms gather into islands. A gas with a calculated vapour pressure counts as volatile above 1e-4 Pa, a sharp switch that can itself start or stop the growth. Only this cycle's own layers lend their curves, so another cycle on this face may crowd the same fragment differently. A molecule that may lie on top of the layer takes almost no room, so one that evaporates slowly can pile up past a layer. A metal complex's saddle is raised as its reactants are, and any other by the mean of its two sides. There are no hydrogen bonds between unlike species, so NH3 and H2O are hindered too much. In 5678 of our rev-vdW-DF2 calculations of a fragment or a saddle in a layer of another, made after this rule was chosen, the mean rise was 0.52 eV, and 0.80 eV by this rule, whose mean error was 0.50 eV (77% of the rises' mean size). 40% of those layers were of O, CO, Cl or F, and 75% on pure metals. A full layer can jam, since a step's products need their whole size in it, which can give a false lack of growth. Growth can be very sensitive to those sizes: making one residue 7% smaller cut one cycle's a hundredfold, and giving fragments that differ only in H their own sizes, in place of one, moved some onsets by over 200 K, in several functionals alike. The model also assumes that H crowds only H, that bare metal atoms crowd only each other, that a co-reactant's own O, N, halogen, Si, B, Al or Zn species crowd only each other (but for O beside a halide or oxide precursor), and that all the rest crowd each other. In DFT's layers those groups do crowd each other. The assumption stands in for a real layer's defects and for reactions on top of it, so the groups' amounts can add up to more than a real face holds. One further run has a single group. Where a layer was calculated in two cells, and its lone fragment binds more strongly in the wider one than in the narrower, that gain is left out, as is any smaller repulsion."}, "checks_against_measurements": ["This model missed our pass mark against published processes (70% of each outcome right, and temperatures within 50 K, better than guessing their median and 75% in order). So did an earlier version, whose cases guided its changes. It ran at its own doses, on flat faces, and is fitted to no case, but wasn't built blind to any. Growth counted, self-limited or not, at any temperature that the paper tried, unless one foreign solid stayed favoured. The figures are rev-vdW-DF2's. Its new cases are too few for a pass. Of 6 processes that grew the metal, it grew it in 3, but all of those are just old cases with one more dose. In 6 that grew an oxide or a nitride, it grew no metal, but nothing else either. For 7 precursors, its temperatures of decomposition were a mean 219 K from the published ones (42% of the absolute temperature; +162 K with its sign), or 120 K (23%; +40 K) if their carbon can become graphite, against 85 K for guessing their median. Many of the published ones are only upper bounds, and one is disputed. On the old cases, which are no test of the changes, it grew the metal in 19 of the 24 that did (RPBE in 4, and rev-vdW-DF2 in 2 if every adsorbate crowds every other), and wrongly in 3 of the 11 that didn't. It was off by 78 K (16%; +58 K) in 18 lowest reported temperatures of growth, against 47 K for guessing, and by 267 K (50%; +255 K) in 8 of decomposition, or 126 K (24%; +37 K) with graphite, against 86 K. Temperatures outside 50 to 650 °C count as those ends, and without graphite 9 of the 15 precursors didn't decompose below 650 °C. Most of the processes that grew the metal burn the ligands of Ru, Rh or Ir, and none confirms the model's growth from a chloride, or of a silicide or an aluminide.", "Against the tabulated enthalpies of 26 whole reactions of 12 precursors (halides, carbonyls and RuO₄), for each molecule of precursor, the mean absolute error was 1.57 eV (47% of the mean size) in rev-vdW-DF2, 1.59 (47%) in r²SCAN+rVV10, 1.94 (57%) in optB88-vdW and 1.76 (52%) in RPBE. Every one was too far uphill in every method, so the methods' spread doesn't show this error. VASP repeated three of them in all but RPBE, and was a further 0.05 to 0.36 eV uphill (2% to 13% of the error). In rev-vdW-DF2, 93 differences between them of over 0.3 eV (5.1 on average) were 15% off, and 95% had the right sign. So rev-vdW-DF2 missed our pass mark (0.5 eV and 15%). For 3 that burn two precursors' ligands, the mean absolute error was 5.53 eV (8.9% of the mean size) in rev-vdW-DF2, 4.46 (7.1%) in r²SCAN+rVV10, 5.67 (9.1%) in optB88-vdW and 4.88 (7.8%) in RPBE. So rev-vdW-DF2 missed our pass mark (the same).", "Against 15 barriers of small molecules on Ru, Rh, Ir and NiAl, derived from measurements (three are those of functionals that match molecular beams, one of them RPBE), the mean absolute error was 0.41 eV (46% of the mean size) in rev-vdW-DF2, 0.50 (55%) in r²SCAN+rVV10, 0.35 (39%) in optB88-vdW and 0.16 (18%) in RPBE. On average rev-vdW-DF2 put the 7 from the gas 0.56 eV (77%) too low, the 5 splittings on the surface 0.29 eV (31%) too low and the 3 recombinations 0.28 eV (22%) too high. In rev-vdW-DF2, 29 differences between them of over 0.2 eV (0.87 on average) were 58% off, and 86% had the right sign. So rev-vdW-DF2 missed our pass mark (0.2 eV and 25%, with differences under 50% off and 85% right in sign). RPBE met it. Trends between faces are barely tested. No measured case had a halogen, a precursor or a large ligand, or was on Mo or a silicide.", "Against 9 binding energies of H, O and small molecules on Ru, Rh and Ir, derived from measurements, the mean absolute error was 0.33 eV (29% of the mean size) in rev-vdW-DF2, 0.49 (43%) in r²SCAN+rVV10, 0.33 (29%) in optB88-vdW and 0.29 (25%) in RPBE. In rev-vdW-DF2, all of them were too strong. RPBE's error is mostly that of NH₃ and two alkanes, which it binds too weakly or not at all. In rev-vdW-DF2, 7 differences between them of over 0.2 eV (0.61 on average) were 25% off, and 100% had the right sign. So rev-vdW-DF2 missed our pass mark (0.2 eV and 25%, with differences under 50% off and 85% right in sign). Trends between faces are barely tested. No measured case had a halogen, a precursor or a large ligand, or was on Mo or a compound."], "this_network": {"fragments": 83, "steps": {"with a saddle": 113, "with no saddle on their lowest proposed path": 4, "with an estimated top": 2, "dropped, since a fragment of theirs falls apart by itself": 2}, "layers": 17}, "how_steps_are_given": "Each functional's list is the reaction energy and the barrier (electronic, in eV), and log10 of the rate constant per second at 200, 300 and 400 °C. All are for the bare face, and count from reactants that lie apart, so crowding changes them. A rate is the constant times each reactant's coverage, and a landing's is for one site at its dose's pressure. The bonds and the prefactor are rev-vdW-DF2's, and the prefactor goes with the electronic barrier at 300 °C. The lists of fastest steps rank only scissions, chosen transfers and desorption, and not additions or most other reverse steps, which may be faster.", "cycle": {"simulation": "rev-vdW-DF2's at 475 °C", "outcome": "self-limited growth, with solid SiO2 favoured", "its last cycle's balance for each Pt atom, to two figures, without traces but with side reactions, which an endless supply of gas can make huge": "Pt(acac)2(g) + 120 SiH2Cl2(g) → 0.97 PtSi(s) + 1.1 CH3C(O)CHCCH2(g) + 0.91 CH2CCHCCH(g) + 120 SiCl2(g) + 120 H2(g) + 2.2 HCl(g) + 2.9 H2O(g)", "route": "One closed route along that cycle's net flows, for one unit of PtSi. Others run beside it, so its net reaction needn't be the balance.", "net": {"reaction": "Pt(acac)2(g) + 3 SiH2Cl2(g) → PtSi(s) + 2 CH3C(O)CHCCH2(g) + 2 SiCl2(g) + H2(g) + 2 HCl(g) + 2 H2O(g)", "electronic energy, and free energy at 200, 300 and 400 °C with each gas at 1 bar, in eV": {"rev-vdW-DF2": [5.16, 0.99, 0.19, -0.62], "r²SCAN+rVV10": [6.1, 1.93, 1.12, 0.32], "optB88-vdW": [5.46, 1.29, 0.49, -0.32], "RPBE": [4.57, 0.4, -0.41, -1.21]}, "agreement": "The functionals disagree on the sign at 300 °C, where they differ by up to 1.53 eV, or 277% of its mean size.", "by_other_methods": {"about": "Enthalpy at 298 K, partly from measurement. The gases and the solid's free atoms are in each method, in Gaussians, with rev-vdW-DF2's vibrations. The atoms condense by their elements' measured enthalpies of sublimation (CRC Handbook, 2000), and a compound forms from its elements in rev-vdW-DF2. It has no spin–orbit coupling, whose lowering of a heavy atom would put deposition further downhill. No rate or simulation uses it. Against the tabulated enthalpies of 12 reductions of gaseous halides and oxides by H₂, the mean absolute error was 0.46 eV (20% of the mean size) in ωB97M-V, 0.55 (23%) in ωB97M(2) and 0.35 (15%) in CCSD(T). So ωB97M-V missed our pass mark (0.5 eV and 15%). On the 26 reactions by which the slabs' methods were checked, the mean absolute error was 0.72 eV (21% of the mean size) in ωB97M-V, 0.85 (25%) in ωB97M(2) and 0.32 (9.4%) in CCSD(T). On the 3 that burn ligands, the mean absolute error was 1.68 eV (2.7% of the mean size) in ωB97M-V, 1.68 (2.7%) in ωB97M(2) and 0.32 (2.1%) in CCSD(T) (on the 1 that gave a value). No scored case had Rh or Ir.", "enthalpy_at_25_°C_eV": {"CCSD(T)": 4.74, "ωB97M-V": 4.55, "ωB97M(2)": 5.16}}}, "doses": [{"dose": "Pt(acac)2", "sum": "Pt(acac)2(g) + Si* → PtSi(s) + 2 CH3C(O)CHCCH2(g) + H2(g) + 2 O*", "steps": [{"step": "Pt(acac)2(g) → Pt(acac)2*", "rev-vdW-DF2": [-2.11, 0.0, 3.6, 3.6, 3.5], "r²SCAN+rVV10": [-2.62, 0.0, 3.6, 3.6, 3.5], "optB88-vdW": [-2.31, 0.0, 3.6, 3.6, 3.5], "RPBE": [-0.41, 0.0, 2.7, 2.1, 1.7]}, {"step": "Pt(acac)2* → Pt(acac)* + acac*", "note": "Its top is the highest of several saddles.", "rev-vdW-DF2": [-3.31, 0.2, 9.6, 9.9, 10.1], "r²SCAN+rVV10": [-3.7, 0.18, 9.8, 10.1, 10.3], "optB88-vdW": [-3.17, 0.3, 8.6, 9.1, 9.4], "RPBE": [-2.72, 0.82, 3.0, 4.5, 5.5], "bonds_at_the_saddle": "Pt–O 2.01 Å", "log10_prefactor": 11.7}, {"step": "Pt(acac)* → Pt* + acac*", "rev-vdW-DF2": [0.43, 0.53, 7.5, 8.5, 9.2], "r²SCAN+rVV10": [0.45, 0.6, 6.8, 7.9, 8.7], "optB88-vdW": [0.39, 0.48, 8.0, 8.9, 9.6], "RPBE": [0.25, 0.52, 7.6, 8.6, 9.3], "bonds_at_the_saddle": "Pt–C 2.99 Å", "log10_prefactor": 13.2}, {"step": "acac* → CH3C(O)CHC(CH2)O* + H*", "times": "2", "rev-vdW-DF2": [-0.62, 0.39, 8.8, 9.3, 9.7], "r²SCAN+rVV10": [-0.81, 0.37, 9.1, 9.5, 9.9], "optB88-vdW": [-0.57, 0.42, 8.5, 9.1, 9.5], "RPBE": [-0.26, 0.7, 5.5, 6.6, 7.4], "bonds_at_the_saddle": "C–H 1.44 Å", "log10_prefactor": 12.8}, {"step": "CH3C(O)CHC(CH2)O* → CH3C(O)CHCCH2* + O*", "times": "2", "rev-vdW-DF2": [0.16, 1.34, -0.2, 2.3, 4.0], "r²SCAN+rVV10": [0.13, 1.38, -0.6, 2.0, 3.7], "optB88-vdW": [0.03, 1.33, 0.0, 2.5, 4.2], "RPBE": [-0.22, 1.09, 2.5, 4.5, 5.9], "bonds_at_the_saddle": "C–O 2.31 Å", "log10_prefactor": 14.1}, {"step": "CH3C(O)CHCCH2* → CH3C(O)CHCCH2(g)", "times": "2", "rev-vdW-DF2": [3.31, 3.31, -14.2, -8.3, -4.1], "r²SCAN+rVV10": [3.77, 3.77, -19.2, -12.4, -7.6], "optB88-vdW": [3.33, 3.33, -14.5, -8.5, -4.3], "RPBE": [2.27, 2.27, -3.2, 0.8, 3.6], "log10_prefactor": 20.8}, {"step": "2 H* → H2*", "rev-vdW-DF2": [1.66, -3.5, -0.6, 1.4], "r²SCAN+rVV10": [1.59, 1.9, -6.1, -2.7, -0.3], "optB88-vdW": [1.2, 1.7, -4.0, -1.0, 1.1], "RPBE": [1.2, 1.7, -3.9, -0.9, 1.2], "bonds_at_the_saddle": "H–H 0.98 Å", "log10_prefactor": 14.0}, {"step": "H2* → H2(g)", "rev-vdW-DF2": [0.05, 0.05, 11.8, 11.7, 11.6], "r²SCAN+rVV10": [0.05, 0.05, 11.8, 11.8, 11.7], "optB88-vdW": [0.07, 0.07, 11.6, 11.5, 11.5], "RPBE": [-0.01, 0.0, 12.4, 12.3, 12.1], "log10_prefactor": 12.2}, {"step": "Pt* → Pt(s)", "reaction_energy_eV": {"rev-vdW-DF2": -0.51, "r²SCAN+rVV10": -0.51, "optB88-vdW": -0.49, "RPBE": -0.42}}, {"step": "Pt(s) + Si* → PtSi(s)", "reaction_energy_eV": {"rev-vdW-DF2": -1.54, "r²SCAN+rVV10": -1.6, "optB88-vdW": -1.52, "RPBE": -1.53}}]}, {"dose": "SiH2Cl2", "sum": "3 SiH2Cl2(g) + 2 O* → 2 SiCl2(g) + 2 HCl(g) + 2 H2O(g) + Si*", "steps": [{"step": "SiH2Cl2(g) → SiH2Cl2*", "times": "3", "rev-vdW-DF2": [-0.36, 0.0, 4.9, 4.9, 4.8], "r²SCAN+rVV10": [-0.4, 0.0, 4.9, 4.9, 4.8], "optB88-vdW": [-0.46, 0.0, 4.9, 4.9, 4.8], "RPBE": [0.22, 0.22, -0.7, 0.0, 0.5]}, {"step": "SiH2Cl2* → SiHCl2* + H*", "times": "3", "rev-vdW-DF2": [-1.32, 0.33, 9.2, 9.7, 10.1], "r²SCAN+rVV10": [-1.6, 0.31, 9.5, 9.9, 10.2], "optB88-vdW": [-1.26, 0.4, 8.5, 9.1, 9.5], "RPBE": [-1.31, 0.34, 9.1, 9.6, 10.0], "bonds_at_the_saddle": "Si–H 1.62 Å", "log10_prefactor": 12.6}, {"step": "SiHCl2* → SiHCl* + Cl*", "times": "3", "note": "Its lowest proposed path had no saddle. Any further barrier is the height of a pose on that path over the lowest one.", "rev-vdW-DF2": [-0.33, 0.27, 10.1, 10.7, 11.1], "r²SCAN+rVV10": [-0.33, 0.37, 9.1, 9.9, 10.4], "optB88-vdW": [-0.28, 0.34, 9.4, 10.1, 10.6], "RPBE": [-0.2, 0.57, 7.0, 8.1, 8.9], "log10_prefactor": 13.1}, {"step": "SiHCl* → SiCl* + H*", "times": "3", "rev-vdW-DF2": [-0.47, 0.46, 8.9, 9.7, 10.3], "r²SCAN+rVV10": [-0.59, 0.41, 9.5, 10.2, 10.7], "optB88-vdW": [-0.42, 0.52, 8.3, 9.2, 9.8], "RPBE": [-0.47, 0.47, 8.9, 9.7, 10.2], "bonds_at_the_saddle": "Si–H 1.96 Å", "log10_prefactor": 13.8}, {"step": "SiCl* → Cl* + Si*", "rev-vdW-DF2": [-0.25, 0.35, 8.9, 9.5, 10.0], "r²SCAN+rVV10": [-0.47, 0.43, 8.0, 8.8, 9.3], "optB88-vdW": [-0.22, 0.36, 8.8, 9.4, 9.9], "RPBE": [-0.34, 0.45, 7.8, 8.6, 9.2], "bonds_at_the_saddle": "Si–Cl 2.35 Å", "log10_prefactor": 12.6}, {"step": "SiCl* + Cl* → SiCl2*", "times": "2", "rev-vdW-DF2": [0.47, 0.84, 3.8, 5.4, 6.5], "r²SCAN+rVV10": [0.6, 0.95, 2.7, 4.4, 5.6], "optB88-vdW": [0.43, 0.85, 3.8, 5.3, 6.4], "RPBE": [0.52, 0.99, 2.2, 4.0, 5.3], "bonds_at_the_saddle": "Si–Cl 3.04 Å", "log10_prefactor": 12.8}, {"step": "SiCl2* → SiCl2(g)", "times": "2", "rev-vdW-DF2": [2.11, 2.11, -4.5, -0.8, 1.8], "r²SCAN+rVV10": [2.44, 2.44, -7.9, -3.6, -0.6], "optB88-vdW": [2.11, 2.11, -4.5, -0.8, 1.8], "RPBE": [1.39, 1.39, 3.2, 5.6, 7.2], "log10_prefactor": 17.8}, {"step": "Cl* + H* → HCl*", "times": "2", "rev-vdW-DF2": [1.94, 2.08, -8.4, -4.6, -2.0], "r²SCAN+rVV10": [2.29, 2.4, -11.8, -7.4, -4.4], "optB88-vdW": [1.94, 2.12, -8.8, -5.0, -2.3], "RPBE": [1.93, 2.08, -8.4, -4.6, -2.0], "bonds_at_the_saddle": "Cl–H 1.43 Å", "log10_prefactor": 13.7}, {"step": "HCl* → HCl(g)", "times": "2", "rev-vdW-DF2": [0.24, 0.24, 11.8, 12.1, 12.3], "r²SCAN+rVV10": [0.26, 0.26, 11.6, 11.9, 12.1], "optB88-vdW": [0.28, 0.28, 11.3, 11.7, 12.0], "RPBE": [-0.05, 0.0, 13.0, 13.1, 13.1], "log10_prefactor": 14.2}, {"step": "H* + O* → OH*", "times": "2", "rev-vdW-DF2": [-0.42, 1.13, 1.7, 3.7, 5.2], "r²SCAN+rVV10": [-0.37, 1.33, -0.3, 2.0, 3.7], "optB88-vdW": [-0.32, 1.24, 0.6, 2.8, 4.4], "RPBE": [-0.47, 1.14, 1.7, 3.7, 5.1], "bonds_at_the_saddle": "O–H 1.67 Å", "log10_prefactor": 13.7}, {"step": "OH* + H* → H2O*", "times": "2", "rev-vdW-DF2": [1.58, 1.87, -7.1, -3.7, -1.3], "r²SCAN+rVV10": [1.81, 2.12, -9.7, -5.8, -3.1], "optB88-vdW": [1.65, 1.97, -8.1, -4.5, -2.0], "RPBE": [1.65, 2.0, -8.4, -4.8, -2.2], "bonds_at_the_saddle": "O–H 1.25 Å", "log10_prefactor": 12.8}, {"step": "H2O* → H2O(g)", "times": "2", "rev-vdW-DF2": [0.53, 0.53, 10.4, 11.2, 11.7], "r²SCAN+rVV10": [0.71, 0.71, 8.5, 9.7, 10.4], "optB88-vdW": [0.5, 0.5, 10.7, 11.5, 12.0], "RPBE": [0.16, 0.16, 13.0, 13.1, 13.1], "log10_prefactor": 15.9}]}]}, "competing_reactions": {"fastest_steps_of_each_reactant_and_ligand": {"Pt(acac)2*": [{"step": "Pt(acac)2* → Pt(acac)* + acac*", "values": "as above"}, {"step": "Pt(acac)2* → Pt(CH3C(O)CHC(CH2)O)(acac)* + H*", "rev-vdW-DF2": [-2.68, 0.94, 2.6, 4.0, 5.0], "r²SCAN+rVV10": [-3.15, 0.92, 2.8, 4.2, 5.2], "optB88-vdW": [-2.63, 1.07, 1.3, 2.9, 4.1], "RPBE": [-2.43, 1.63, -4.7, -2.0, -0.1], "bonds_at_the_saddle": "C–H 1.59 Å", "log10_prefactor": 12.3}, {"step": "Pt(acac)2* + H* → Pt(acac)* + Hacac*", "note": "Its top is the highest of several saddles.", "rev-vdW-DF2": [-2.72, -1.0, 1.2, 2.7], "r²SCAN+rVV10": [-2.95, 1.38, -2.6, -0.2, 1.6], "optB88-vdW": [-2.54, 1.33, -2.1, 0.3, 1.9], "RPBE": [-2.01, 1.97, -8.9, -5.3, -2.8], "bonds_at_the_saddle": "Pt–O 2.03 Å, O–H 2.60 Å", "log10_prefactor": 12.0}, {"step": "Pt(acac)2* → Pt(acac)2(g)", "rev-vdW-DF2": [2.11, 2.11, -4.2, -0.4, 2.3], "r²SCAN+rVV10": [2.62, 2.62, -9.6, -4.8, -1.5], "optB88-vdW": [2.31, 2.31, -6.3, -2.1, 0.8], "RPBE": [0.41, 0.41, 13.0, 13.1, 13.1], "log10_prefactor": 18.2}], "SiH2Cl2*": [{"step": "SiH2Cl2* → SiH2Cl2(g)", "rev-vdW-DF2": [0.36, 0.36, 12.4, 12.9, 13.1], "r²SCAN+rVV10": [0.4, 0.4, 11.9, 12.5, 12.8], "optB88-vdW": [0.46, 0.46, 11.3, 12.0, 12.4], "RPBE": [-0.22, 0.0, 13.0, 13.1, 13.1], "log10_prefactor": 16.0}, {"step": "SiH2Cl2* → SiHCl2* + H*", "values": "as above"}, {"step": "SiH2Cl2* → SiH2Cl* + Cl*", "rev-vdW-DF2": [-1.33, 0.43, 7.9, 8.7, 9.2], "r²SCAN+rVV10": [-1.58, 0.42, 8.1, 8.8, 9.3], "optB88-vdW": [-1.27, 0.52, 6.9, 7.8, 8.5], "RPBE": [-1.34, 0.67, 5.4, 6.6, 7.4], "bonds_at_the_saddle": "Cl–Si 2.43 Å", "log10_prefactor": 12.4}], "acac*": [{"step": "acac* → CH3C(O)CHC(CH2)O* + H*", "values": "as above"}]}, "the_precursor_alone": {"about": "One dose and purge of the precursor on the clean face at 400 °C, in rev-vdW-DF2's simulation.", "gases_given_off_less_taken_up_per_nm2": {"H2(g)": 3.3, "Pt(acac)2(g)": -1.7, "CH3C(O)CHCCH2(g)": 1.4, "CH2CCHCCH(g)": 0.72, "CH2CHCHCCH2(g)": 0.052, "H2O(g)": 0.0069}, "left_on_each_nm2": {"O*": 3.7, "CH2C(O)CHC(CH2)O*": 0.83, "CHCCHCCH*": 0.4, "H*": 0.21, "OH*": 0.21, "CH2CCHCCH*": 0.079}, "one_of_its_routes": "5 PtSi(s) + Pt(acac)2(g) → Pt6Si5(s) + 2 CH3C(O)CHCCH2(g) + H2(g) + 2 O*", "steps": [{"step": "Pt(acac)2(g) → Pt(acac)2*", "values": "as above"}, {"step": "Pt(acac)2* → Pt(acac)* + acac*", "values": "as above"}, {"step": "Pt(acac)* → Pt* + acac*", "values": "as above"}, {"step": "acac* → CH3C(O)CHC(CH2)O* + H*", "times": "2", "values": "as above"}, {"step": "CH3C(O)CHC(CH2)O* → CH3C(O)CHCCH2* + O*", "times": "2", "values": "as above"}, {"step": "CH3C(O)CHCCH2* → CH3C(O)CHCCH2(g)", "times": "2", "values": "as above"}, {"step": "2 H* → H2*", "values": "as above"}, {"step": "H2* → H2(g)", "values": "as above"}, {"step": "Pt* → Pt(s)", "values": "as above"}, {"step": "6 PtSi(s) → Pt6Si5(s) + Si*", "reaction_energy_eV": {"rev-vdW-DF2": 0.8, "r²SCAN+rVV10": 0.7, "optB88-vdW": 0.73, "RPBE": 0.7}}, {"step": "Pt(s) + Si* → PtSi(s)", "values": "as above"}]}, "by_thermodynamics": {"about": "Each reactant's most favourable overall reaction by itself or with the film, whatever its rate, among the calculated solids and this network's gases, by rev-vdW-DF2's free energy at 300 °C.", "Pt(acac)2": {"reaction": "5 PtSi(s) + Pt(acac)2(g) → 3 Pt2Si(s) + 2 SiO2(s) + 13/2 C(s) + 7/2 CH4(g)", "electronic energy, and free energy at 200, 300 and 400 °C with each gas at 1 bar, in eV": {"rev-vdW-DF2": [-13.15, -14.18, -14.36, -14.52], "r²SCAN+rVV10": [-14.5, -15.54, -15.71, -15.87], "optB88-vdW": [-13.81, -14.85, -15.02, -15.18], "RPBE": [-11.57, -12.6, -12.78, -12.94]}, "agreement": "The functionals agree on the sign at 300 °C, where they differ by up to 2.93 eV, or 20% of its mean size."}, "SiH2Cl2": {"reaction": "SiH2Cl2(g) → 1/2 Si(s) + 1/2 SiCl4(g) + H2(g)", "electronic energy, and free energy at 200, 300 and 400 °C with each gas at 1 bar, in eV": {"rev-vdW-DF2": [-0.11, -0.29, -0.31, -0.35], "r²SCAN+rVV10": [-0.09, -0.27, -0.3, -0.33], "optB88-vdW": [-0.08, -0.26, -0.29, -0.32], "RPBE": [0.05, -0.13, -0.16, -0.19]}, "agreement": "The functionals agree on the sign at 300 °C, where they differ by up to 0.15 eV, or 57% of its mean size."}}, "decomposition_in_the_gas": {"method": "Single points in Gaussian bases in our DFT code, on PBE0-D3(BJ) structures, for the single steps that a search with the learned potential OrbMol-v2 found likeliest. Saddles have transition-state theory's rates, and bonds that break without one a ceiling, from rejoining at every collision. The rates are for 10 Pa of the vapour in 100 Pa of N2, and are forward ones alone, so less is lost where the products rejoin. Surfaces, chains and routes of several steps aren't counted, and can be far faster. Against 5 measured rates of silanes' and aluminium alkyls' eliminations at high pressure, the rates were off by a mean factor of 18.1 in ωB97M-V, 19.8 in PBE0-D3(BJ) and 86.0 in r²SCAN-D4. As free-energy barriers, in ωB97M-V, 8 differences between them of over 0.2 eV (0.68 on average) were 29% off, and 100% had the right sign. So ωB97M-V missed our pass mark (tenfold, with differences under 50% off and 85% right in sign). No transition metal's rate was checked, nor the slowing at low pressure. These rates aren't in the simulation.", "Pt(acac)2": {"fastest_at_400_°C": "Pt(acac)2 → Pt(acac)(CH3) + CH3C(O)CHCO", "log10 of a ceiling on the calculated channels' forward rate per second at 200, 300 and 400 °C": {"ωB97M-V": [-11.1, -5.2, -1.1], "PBE0-D3(BJ)": [-12.0, -6.0, -1.7], "r²SCAN-D4": [-11.6, -5.7, -1.6], "ωB97M(2)": [-12.4, -6.3, -2.0], "CCSD(T)": [-11.7, -5.7, -1.5]}}, "SiH2Cl2": {"fastest_at_400_°C": "SiH2Cl2 → SiHCl + HCl", "log10 of the calculated channels' forward rate per second at 200, 300 and 400 °C": {"ωB97M-V": [-18.9, -13.3, -9.4], "PBE0-D3(BJ)": [-17.4, -12.1, -8.4], "r²SCAN-D4": [-18.2, -12.7, -8.9], "ωB97M(2)": [-19.7, -14.0, -10.0], "CCSD(T)": [-19.3, -13.6, -9.7]}}}}, "simulated_growth": {"about": "Simulated every 25 °C. Growth is the metal's atoms a nm² in the last cycle, and counts from 0.15. It's unlimited, as in chemical vapour deposition, if it's over 30 or if a dose of the precursor by itself still deposits over a quarter as much after 200 to 1,900 s of it, on the shared steps, which lack any traps or routes that this cycle's add. That deposit may then still be changing, by tenfold or more. What one reactant deposits otherwise is named at about that share, and etching is a net loss of the metal. Such rates assume an endless supply of gas. Self-limited growth needn't be saturated, since the cycle may clear the residues that stop a reactant by itself. A window is where growth is self-limited, the metal's share of the deposit is within 9 at.% of the film's, the precursor doesn't go on depositing with its residues, and no foreign solid is named. One is named only if it's favoured at the end of every dose (in unlimited growth, of the precursor's), among the elements and the incomplete set of compounds, nearly all binary, that were calculated. The face also has to hold over one atom a nm² of each of its foreign elements, even if only in whole ligands, so a solid may be favoured within a window too. Of several, the one that gains most for each of its atoms is named, though another may be more stable. All four functionals put every checked deposition from a halide, a carbonyl or RuO4 too far uphill, by about half of its enthalpy's mean size, so a lack of growth, or etching, may be false even where they agree.", "doubt": "The precursor's carbon has no sink in the model's main runs, so any that stays shuts the face, and limits the growth by assumption. A lack of deposition by the precursor alone, or a window's upper end, is therefore no sign that it's stable. In the other limit, if its carbon can also become graphite with no barrier, which may be too easy, the precursor alone still stops up to 650 °C in rev-vdW-DF2. Other residues, or fragments that don't reach bare C, can still shut the face, so that is no sign of stability either. Near or below the simulated amounts of O*, DFT's layers rebuild the face or react, so their saturation is unsure, and a real face may go on reacting.", "rev-vdW-DF2": {"outcomes": {"50 to 450 °C": "no growth of PtSi, with solid SiO2 favoured", "475 to 650 °C": "self-limited growth, with solid SiO2 favoured"}, "°C": [100, 150, 200, 250, 300, 350, 400], "Pt in a cycle": [0, 0, 0, 0, 0, 0, 0.028], "Si in a cycle": [0, 0, 0, 0, 0, 0.0063, 0.028], "Pt from the precursor alone, with no sink for its carbon": [0, 0, 0, 0, 0, 0, 0], "Pt from the precursor alone, if its residues can form solids, and its carbon graphite, with no barrier": [0, 0, 0, 0, 0, 0, 0], "still_changing_in_the_last_cycle": "350 to 375 °C", "C left in broken ligands by its first dose": [14, 14, 13, 13, 13, 11, 6.7], "at_400_°C_where_the_cycles_give_no_growth": {"left_on_each_nm2": {"O*": 9.0, "Cl*": 4.9, "Si*": 0.32, "H*": 0.066}, "most_limiting_step": "None was confirmed. Making OH* + H* → H2O* ten times faster both ways raises the growth a few cycles later from 0.028 to 0.13, the most of 16 tried that pile up no residue, but that gain fades. Over the last 20 of 200 more cycles the mean growth is 0.035 with that haste, and 0.03 without. No other step was followed so long."}}, "r²SCAN+rVV10": {"outcomes": {"50 to 650 °C": "no growth of PtSi, with solid SiO2 favoured"}, "°C": [100, 150, 200, 250, 300, 350, 400], "Pt in a cycle": [0, 0, 0, 0, 0, 0, 0], "Si in a cycle": [0, 0, 0, 0, 0, 0, 0], "Pt from the precursor alone, with no sink for its carbon": [0, 0, 0, 0, 0, 0, 0], "Pt from the precursor alone, if its residues can form solids, and its carbon graphite, with no barrier": [0, 0, 0, 0, 0, 0, 0], "still_changing_in_the_last_cycle": "600 to 625 °C", "C left in broken ligands by its first dose": [19, 17, 16, 15, 14, 14, 11], "at_400_°C_where_the_cycles_give_no_growth": {"left_on_each_nm2": {"O*": 7.5, "Cl*": 5.1, "CH2C(O)CHC(CH2)O*": 1.4, "H*": 0.29}, "most_limiting_step": "None was confirmed. Making CH3C(O)CHC(CH2)O* → CH3C(O)CHCCH2* + O* ten times faster both ways raises the growth a few cycles later from 0.00036 to 0.0036, the most of 2 tried that pile up no residue, but that gain fades. Over the last 20 of 200 more cycles the mean growth is 0.00031 with that haste, and 0.00038 without. No other step was followed so long."}}, "optB88-vdW": {"outcomes": {"50 to 650 °C": "no growth of PtSi, with solid SiO2 favoured"}, "°C": [100, 150, 200, 250, 300, 350, 400], "Pt in a cycle": [0, 0, 0, 0, 0, 0, 0], "Si in a cycle": [0, 0, 0, 0, 0, 0, 0], "Pt from the precursor alone, with no sink for its carbon": [0, 0, 0, 0, 0, 0, 0], "Pt from the precursor alone, if its residues can form solids, and its carbon graphite, with no barrier": [0, 0, 0, 0, 0, 0, 0], "still_changing_in_the_last_cycle": "625 °C", "C left in broken ligands by its first dose": [19, 17, 16, 14, 13, 10, 5.0], "at_400_°C_where_the_cycles_give_no_growth": {"left_on_each_nm2": {"O*": 11, "Cl*": 4.6, "Si*": 0.86, "H*": 0.1}, "most_limiting_step": "OH* + H* → H2O*, in the dose and purge of SiH2Cl2. Its barrier on the bare face is 1.97 eV. Made ten times faster both ways, it raises the growth a few cycles later from 0.00085 to 0.0083, the most of 16 tried that pile up no residue. Over the last 20 of 200 more cycles the mean growth is 0.012 with that haste, and 0.00094 without."}}, "RPBE": {"outcomes": {"50 to 650 °C": "no growth of PtSi"}, "°C": [100, 150, 200, 250, 300, 350, 400], "Pt in a cycle": [0, 0, 0, 0, 0, 0, 0], "Si in a cycle": [0, 0, 0, 0, 0, 0, 0], "Pt from the precursor alone, with no sink for its carbon": [0, 0, 0, 0, 0, 0, 0], "Pt from the precursor alone, if its residues can form solids, and its carbon graphite, with no barrier": [0, 0, 0, 0, 0, 0, 0], "C left in broken ligands by its first dose": [0, 0, 0, 0, 0, 0, 0], "at_400_°C_where_the_cycles_give_no_growth": {"left_on_each_nm2": {"Cl*": 1.7, "Si*": 1.0, "H*": 0.055}, "most_limiting_step": "Pt(acac)2* → Pt(acac)* + acac*, in the dose and purge of Pt(acac)2. Its barrier on the bare face is 0.82 eV. Made ten times faster both ways, it raises the growth a few cycles later from 3.1e-05 to 0.00031, the most of 25 tried that pile up no residue. Over the last 20 of 200 more cycles the mean growth is 0.00027 with that haste, and 3.1e-05 without."}}, "rev-vdW-DF2, if every adsorbate crowds every other": {"50 to 550 °C": "no growth of PtSi, with solid SiO2 favoured", "575 to 625 °C": "self-limited growth, off the film's composition, with solid SiO2 favoured", "650 °C": "self-limited growth, with solid SiO2 favoured"}, "rev-vdW-DF2, if a metal atom can join or leave the film with one halogen, as at a kink": {"50 to 450 °C": "no growth of PtSi, with solid SiO2 favoured", "475 to 650 °C": "self-limited growth, with solid SiO2 favoured"}}, "one_simulated_cycle": {"about": "Cycle 100 of rev-vdW-DF2's simulation at 475 °C, on each nm². Only the largest amounts are given.", "doses": [{"dose": "Pt(acac)2", "gases_given_off_less_taken_up": {"H2(g)": 0.33, "CH3C(O)CHCCH2(g)": 0.18, "Pt(acac)2(g)": -0.17, "CH2CCHCCH(g)": 0.14, "HCl(g)": 0.01, "H2O(g)": 0.0069}, "left_after_its_purge": {"O*": 7.5, "Si*": 5.6, "Cl*": 2.2}, "change_in_solids": {"PtSi(s)": 0.16}}, {"dose": "SiH2Cl2", "gases_given_off_less_taken_up": {"SiH2Cl2(g)": -21, "SiCl2(g)": 20, "H2(g)": 20, "H2O(g)": 0.48, "HCl(g)": 0.35, "CH2CCHCCH(g)": 0.0072}, "left_after_its_purge": {"O*": 7.0, "Si*": 5.8, "Cl*": 2.2, "OH*": 0.069}, "change_in_solids": {}}], "atoms_still_piling_up_in_each_cycle": {"Si": 0.013}}, "simulated_window_up_to_400_°C": {"rev-vdW-DF2": "none", "r²SCAN+rVV10": "none", "optB88-vdW": "none", "RPBE": "none", "agreement": "No functional has one.", "rev-vdW-DF2, if every adsorbate crowds every other": "none", "rev-vdW-DF2, if a metal atom can join or leave the film with one halogen, as at a kink": "none"}}